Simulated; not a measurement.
{"material": "amorphous SiO₂/largely crystalline HfO₂ with an oxide layer of 75% In and 25% Ho", "family": "dipole layers between amorphous silica and largely crystalline hafnia", "design": {"dopant": "Ho", "codopant": "In", "share": 75}, "added_cations_1e14_per_cm2": {"Ho": 1.81, "In": 5.44}, "method": "Learned potentials made this structure. NEP89 quenched the two films, and PET-MAD relaxed them, and then, with every mass set to 25 u, melted the middle of the stack at 5000 K, held it at 3200 K for 4.5 ps, cooled it to 1400 K in 9 ps and then to 100 K, and relaxed it. r²SCAN in our DFT code at 500 eV (PAW, Γ point, dipole correction) then relaxed it for up to 12 steps, towards 0.12 eV/Å. Atoms tagged 0 stayed where the potentials put them, and those tagged 2 moved as one body. The undoped stacks' and crystalline oxides' values were calculated beforehand in our DFT code, with the same PAW files. A threshold shift is the vacuum step of a blank, which is the same stack with a layer of HfO₂, less this stack's. The learned potential is poor for open 4f shells, so it melted Y in place of Ho, and only the DFT relaxation tells the two apart. There Ho is trivalent, with its 4f electrons held in the core, so their levels are left out of the gap.", "check_against_measurements": "This method missed its check: for six elements, differences between mean shifts were 0.32 V off, where 0.25 was allowed and predicting no change gives 0.44. That supports a large change's direction, and not its size. The other quantities are unchecked. No measured shift was compared for Ho. No measured shift was compared for In.", "limits": "There is no silicon channel, gate metal or fixed charge, and the layer was put at the interface by hand. The potentials have no explicit long-range electrostatics. PET-MAD's energies favour large dipoles more than r²SCAN's do, so it probably exaggerates differences between layers. The slab's free faces can set its gap. The melt's height is fixed by an assumed volume for each oxide, which the added thickness mostly repeats.", "note": "This is one small glass. Its step scatters from glass to glass by 0.6 to 1.2 V, depending on the layer, so only the mean of many is a prediction. A state's shares are as our DFT code divides it among the atoms, and another division would give other shares.", "caution": "Some of these results are doubtful; see the notes after them.", "zero_of_the_shifts": "The blank only adds HfO₂ to HfO₂, which should shift nothing, yet its vacuum step lies 0.26 ± 0.05 V from that of the stack with no layer, for an unknown cause. So the zero of these shifts is unsure by about that much, and those from the blank were mostly more negative than the measured ones. This layer's mean shift is negative from the blank and positive from the stack with no layer, so the calculation doesn't show which way it moves a threshold.", "threshold_shift_of_all_cells_V": {"mean": -0.193, "standard_error": 0.067, "cells": 126, "mean_from_the_stack_with_no_layer": 0.059}, "r2SCAN": {"vacuum_step_hafnia_less_silica_eV": -1.255, "slab_gap_eV": 3.115, "highest_filled_state_shares": {"O": 0.95, "Si": 0.0, "Hf": 0.0, "In": 0.04, "Ho": 0.0}, "lowest_empty_state_shares": {"O": 0.56, "Si": 0.03, "Hf": 0.07, "In": 0.33, "Ho": 0.02}, "threshold_shift_V": 0.026, "largest_force_left_eV_per_angstrom": 0.115, "dopants": {"Ho": {"effective_coordination_number": 4.8, "oxygen_bond_angstrom": 2.175, "share_of_its_oxygens_on_Si": 0.56, "share_of_its_oxygens_on_Hf": 0.44}, "In": {"effective_coordination_number": 5.14, "oxygen_bond_angstrom": 2.154, "share_of_its_oxygens_on_Si": 0.19, "share_of_its_oxygens_on_Hf": 0.78}}, "Si_O_Si_bridges": 44, "oxygens_on_one_Si": 8, "O_O_bonds": 0}, "structure_from_the_learned_potentials": {"cell_angstrom": [10.5, 10.5, 29.0], "elements": "O Si O O Si Si O O O O O Si O Si O Si O O Si O O O O Si Si O Si O Si O Si O O O Si Si O O Si O O O Si O Si O Si Si Si O O O Si Si O O O Si O O O O O O O Si O O O O O O O O O Hf Hf O O O O O O O O Hf O O O O O O O Hf O O O O O O Hf Hf O O O O Hf O Hf Hf O O O Hf Hf O O O O Hf O O O Hf O Hf O O O Hf Hf Hf O Hf O Hf O Hf Hf Hf Hf O O Hf In In O O O O O In Ho O O O O O In O O Ho In In", "tags": "10000011001001100010110110111100101010111001000100110000111000100000101021221112222212211222121221111221111112211112122111212222222222111122111111111111111111111111", "positions_angstrom": [[8.291, 9.328, 9.655], [5.124, 1.172, 6.242], [5.323, 3.706, 8.58], [8.865, 1.651, 5.945], [7.66, 2.62, 6.464], [10.136, 1.412, 6.915], [7.842, 2.375, 12.529], [3.944, 0.414, 10.444], [8.237, 4.099, 6.211], [4.528, 6.225, 8.586], [8.349, 7.335, 11.446], [8.641, 9.618, 8.072], [7.549, 8.554, 5.22], [3.957, 1.019, 11.964], [3.342, 2.529, 11.829], [0.167, 6.698, 8.606], [8.772, 8.165, 7.37], [3.753, 8.69, 9.047], [2.976, 10.048, 9.446], [9.89, 0.076, 7.793], [9.002, 3.24, 10.316], [5.526, 0.979, 12.54], [0.75, 8.021, 7.81], [9.987, 7.521, 11.582], [0.454, 10.409, 11.155], [2.434, 0.303, 8.106], [7.366, 8.431, 10.689], [2.453, 3.678, 17.563], [2.395, 3.562, 10.977], [3.303, 4.349, 9.94], [5.025, 7.752, 8.63], [9.002, 6.321, 5.402], [6.448, 2.24, 10.337], [10.246, 2.674, 7.944], [7.565, 3.163, 11.148], [6.013, 2.256, 8.777], [5.313, 3.535, 18.104], [3.163, 4.462, 7.183], [10.221, 2.428, 9.607], [1.777, 4.653, 11.968], [6.64, 9.191, 11.939], [3.552, 1.296, 5.862], [1.809, 5.321, 6.88], [3.159, 0.194, 13.106], [9.44, 5.14, 6.43], [1.423, 5.681, 8.433], [2.34, 0.419, 6.496], [0.872, 5.147, 13.208], [8.935, 7.883, 5.761], [7.305, 10.165, 7.347], [1.668, 9.736, 10.327], [10.036, 4.213, 13.346], [4.047, 4.688, 8.575], [1.264, 8.144, 6.261], [5.156, 1.198, 7.88], [0.493, 4.634, 6.16], [6.187, 7.829, 9.769], [6.372, 10.152, 13.204], [10.064, 0.889, 10.159], [9.471, 5.82, 7.907], [0.996, 1.225, 6.09], [10.416, 8.448, 5.357], [0.209, 6.616, 12.744], [2.024, 6.709, 6.014], [6.22, 2.295, 5.752], [6.49, 9.203, 6.299], [7.465, 2.416, 8.068], [5.609, 8.139, 7.155], [0.01, 7.03, 10.143], [2.268, 9.375, 5.973], [1.17, 2.88, 10.171], [5.518, 10.246, 5.564], [4.251, 5.125, 23.73], [2.962, 1.569, 19.183], [6.736, 10.374, 21.962], [8.211, 3.374, 23.349], [9.27, 6.932, 19.647], [8.148, 8.839, 19.508], [5.323, 5.075, 20.175], [1.486, 3.371, 21.963], [4.254, 8.623, 23.726], [6.733, 3.375, 21.966], [9.458, 3.382, 21.762], [4.254, 1.624, 23.727], [7.441, 1.575, 16.366], [5.621, 5.125, 22.257], [4.211, 10.376, 21.77], [0.178, 1.678, 20.155], [10.37, 2.983, 17.957], [1.486, 6.87, 21.966], [1.811, 1.619, 23.777], [9.506, 1.626, 23.715], [7.654, 8.952, 16.66], [0.372, 5.121, 22.248], [2.511, 6.894, 17.776], [7.065, 8.625, 23.778], [1.81, 5.118, 23.778], [9.826, 1.765, 15.377], [7.91, 3.67, 18.018], [5.338, 1.686, 20.127], [3.587, 0.227, 15.016], [0.376, 8.62, 22.246], [4.207, 6.876, 21.771], [2.853, 5.171, 19.7], [10.049, 5.104, 16.425], [2.854, 8.96, 19.154], [3.943, 3.485, 19.581], [7.129, 4.636, 11.639], [6.611, 8.519, 18.253], [0.376, 1.62, 22.245], [7.066, 1.623, 23.776], [5.528, 10.322, 18.125], [10.378, 8.887, 16.018], [9.609, 10.371, 19.71], [9.249, 3.335, 19.667], [1.811, 8.622, 23.777], [8.188, 6.975, 14.433], [6.735, 6.874, 21.967], [1.488, 10.371, 21.96], [9.006, 3.409, 16.327], [8.047, 5.123, 20.057], [0.478, 10.428, 18.142], [9.504, 5.126, 23.722], [6.606, 5.16, 18.652], [9.506, 8.622, 23.718], [8.212, 6.872, 23.35], [4.206, 3.379, 21.772], [9.459, 6.875, 21.761], [7.064, 5.124, 23.78], [2.956, 3.37, 23.356], [8.212, 10.372, 23.347], [5.623, 1.623, 22.255], [9.462, 10.374, 21.761], [2.958, 10.37, 23.353], [0.075, 8.584, 20.202], [1.424, 1.726, 17.904], [2.794, 9.368, 16.175], [3.761, 7.002, 19.447], [2.958, 6.87, 23.356], [5.624, 8.624, 22.255], [4.204, 10.386, 19.669], [7.645, 3.973, 14.932], [0.04, 5.09, 19.91], [1.459, 8.646, 17.442], [8.824, 10.362, 15.758], [8.083, 5.352, 13.32], [7.86, 6.695, 18.045], [7.769, 0.213, 13.869], [8.26, 1.415, 19.398], [1.822, 4.982, 14.522], [5.296, 8.616, 20.107], [2.803, 3.463, 15.502], [6.516, 2.201, 14.448], [5.409, 9.904, 14.496], [0.781, 0.859, 12.383], [10.462, 7.169, 18.027], [2.128, 1.483, 16.032], [10.18, 9.109, 11.776], [9.139, 7.13, 16.215], [4.403, 2.236, 15.008], [5.335, 6.842, 18.181], [9.811, 2.011, 13.249], [6.533, 1.734, 18.246], [1.159, 5.294, 18.046]]}, "structure_after_r2SCAN": {"cell_angstrom": [10.5, 10.5, 29.0], "elements": "O Si O O Si Si O O O O O Si O Si O Si O O Si O O O O Si Si O Si O Si O Si O O O Si Si O O Si O O O Si O Si O Si Si Si O O O Si Si O O O Si O O O O O O O Si O O O O O O O O O Hf Hf O O O O O O O O Hf O O O O O O O Hf O O O O O O Hf Hf O O O O Hf O Hf Hf O O O Hf Hf O O O O Hf O O O Hf O Hf O O O Hf Hf Hf O Hf O Hf O Hf Hf Hf Hf O O Hf In In O O O O O In Ho O O O O O In O O Ho In In", "tags": "10000011001001100010110110111100101010111001000100110000111000100000101021221112222212211222121221111221111112211112122111212222222222111122111111111111111111111111", "positions_angstrom": [[8.277, 9.373, 9.647], [5.124, 1.172, 6.242], [5.323, 3.706, 8.58], [8.865, 1.651, 5.945], [7.66, 2.62, 6.464], [10.136, 1.412, 6.915], [7.687, 2.639, 12.446], [3.839, 0.46, 10.436], [8.237, 4.099, 6.211], [4.528, 6.225, 8.586], [8.308, 7.389, 11.378], [8.641, 9.618, 8.072], [7.549, 8.554, 5.22], [3.807, 1.081, 11.945], [3.263, 2.616, 11.815], [0.167, 6.698, 8.606], [8.772, 8.165, 7.37], [3.753, 8.69, 9.047], [2.932, 10.033, 9.448], [9.89, 0.076, 7.793], [9.0, 3.29, 10.289], [5.385, 1.048, 12.452], [0.75, 8.021, 7.81], [9.945, 7.6, 11.547], [0.405, 10.47, 11.153], [2.434, 0.303, 8.106], [7.322, 8.514, 10.668], [1.761, 3.992, 17.374], [2.318, 3.643, 10.965], [3.275, 4.403, 9.945], [5.025, 7.752, 8.63], [9.002, 6.321, 5.402], [6.446, 2.214, 10.312], [10.246, 2.674, 7.944], [7.5, 3.292, 10.998], [6.013, 2.256, 8.777], [4.513, 3.982, 17.52], [3.163, 4.462, 7.183], [10.204, 2.454, 9.592], [1.595, 4.692, 11.937], [6.577, 9.296, 11.874], [3.552, 1.296, 5.862], [1.809, 5.321, 6.88], [3.024, 0.311, 13.115], [9.44, 5.14, 6.43], [1.423, 5.681, 8.433], [2.34, 0.419, 6.496], [0.666, 5.211, 13.168], [8.935, 7.883, 5.761], [7.305, 10.165, 7.347], [1.605, 9.758, 10.324], [9.756, 4.378, 13.211], [4.047, 4.688, 8.575], [1.264, 8.144, 6.261], [5.156, 1.198, 7.88], [0.493, 4.634, 6.16], [6.178, 7.847, 9.758], [6.241, 10.239, 13.148], [10.009, 0.928, 10.14], [9.471, 5.82, 7.907], [0.996, 1.225, 6.09], [10.416, 8.448, 5.357], [0.115, 6.728, 12.744], [2.024, 6.709, 6.014], [6.22, 2.295, 5.752], [6.49, 9.203, 6.299], [7.465, 2.416, 8.068], [5.609, 8.139, 7.155], [-0.01, 7.06, 10.135], [2.268, 9.375, 5.973], [1.157, 2.9, 10.126], [5.518, 10.246, 5.564], [3.47, 5.59, 23.218], [2.136, 1.984, 19.0], [5.954, 10.838, 21.45], [7.429, 3.839, 22.837], [8.506, 7.389, 19.159], [7.298, 9.252, 19.14], [4.552, 5.54, 19.632], [0.705, 3.836, 21.451], [3.472, 9.088, 23.214], [5.952, 3.84, 21.454], [8.677, 3.847, 21.25], [3.473, 2.088, 23.215], [7.09, 1.97, 16.034], [4.84, 5.59, 21.745], [3.43, 10.841, 21.258], [-0.583, 2.058, 19.627], [9.713, 3.541, 17.614], [0.705, 7.335, 21.454], [1.03, 2.084, 23.265], [8.724, 2.091, 23.203], [7.254, 9.473, 16.425], [-0.409, 5.586, 21.736], [1.785, 7.25, 17.37], [6.284, 9.09, 23.266], [1.029, 5.583, 23.266], [9.565, 2.216, 15.21], [7.2, 4.166, 17.48], [4.613, 2.125, 19.564], [3.445, 0.29, 15.044], [-0.406, 9.085, 21.734], [3.426, 7.341, 21.259], [2.088, 5.634, 19.316], [9.462, 5.591, 15.965], [2.094, 9.429, 18.682], [3.15, 3.936, 19.102], [7.001, 4.792, 11.254], [5.891, 8.961, 17.742], [-0.405, 2.085, 21.733], [6.285, 2.088, 23.264], [4.682, 10.765, 17.418], [9.931, 9.196, 15.46], [8.742, 10.791, 19.213], [8.435, 3.814, 19.191], [1.03, 9.087, 23.265], [7.536, 7.281, 14.045], [5.954, 7.338, 21.455], [0.707, 10.836, 21.448], [8.498, 3.86, 15.902], [7.242, 5.573, 19.552], [-0.478, 10.86, 17.548], [8.723, 5.591, 23.21], [5.851, 5.615, 18.106], [8.725, 9.087, 23.206], [7.43, 7.337, 22.838], [3.425, 3.844, 21.26], [8.677, 7.34, 21.249], [6.283, 5.588, 23.268], [2.175, 3.835, 22.844], [7.431, 10.837, 22.835], [4.842, 2.088, 21.743], [8.68, 10.839, 21.249], [2.177, 10.835, 22.841], [-0.716, 9.071, 19.696], [0.655, 2.102, 17.666], [2.343, 9.405, 15.78], [3.051, 7.419, 18.995], [2.177, 7.335, 22.844], [4.843, 9.089, 21.743], [3.457, 10.851, 19.153], [7.093, 4.332, 14.544], [-0.743, 5.573, 19.468], [0.83, 9.006, 16.974], [8.583, 10.819, 15.647], [7.761, 5.615, 12.985], [7.104, 7.154, 17.546], [7.589, 0.455, 13.727], [7.455, 1.912, 18.947], [1.549, 4.975, 14.502], [4.561, 9.11, 19.573], [2.62, 3.535, 15.516], [6.194, 2.431, 14.121], [5.238, 9.928, 14.386], [0.673, 0.964, 12.361], [9.741, 7.631, 17.597], [1.879, 1.588, 16.093], [10.11, 9.179, 11.75], [8.525, 7.591, 15.76], [4.178, 2.338, 14.941], [4.592, 7.302, 17.673], [9.642, 2.171, 13.086], [5.792, 2.197, 17.673], [0.428, 5.677, 17.624]]}, "notes_on_the_results": {"known_limit": "Where our DFT code holds a lanthanide's 4f shell in the core, it uses pslibrary's PAW files with an added f projector. That projector was set by agreement with VASP, so a repeat in VASP isn't wholly independent. "}, "run_times": ["melt and quench of 2 cells with the learned potential PET-MAD, 64 runs (164 atoms): 1,989 to 6,169 s each on 4 vCPUs (AMD EPYC, Intel Xeon).", "r²SCAN relaxation in our DFT code, 128 runs (164 atoms): 141 to 1,187 s each on 16 vCPUs (AMD EPYC, Intel Xeon).", "HSE06 single point in our DFT code, 4 runs (164 atoms): 423 to 1,317 s each on 16 vCPUs (AMD EPYC, Intel Xeon)."]}